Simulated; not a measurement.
{"formula": "RhAg2Zn5", "space_group": "I4/mmm", "property": "orbital make-up of the electronic states", "method": {"name": "r²SCAN, with Löwdin's projections of the states", "program": "our DFT code", "known_error": "In our tests on 61 crystals, our DFT code and VASP agreed within 0.05 eV on a centre and 1 point on a share nine times in ten, but another choice of orbitals often changes a share by 10 to 60% of itself, and typically moves a centre by 0.1 eV, or by 0.3 for an early metal's d and 0.7 for a metal's p."}, "notes": ["Our DFT code projects the states on free atoms' orbitals, made orthogonal by Löwdin's method, and our own script averages over energy, so counts and shares are approximate.", "A shell's centre is the mean energy of the middle 80% of its filled states, over all its element's atoms, and its marks are the means around their 10% and 90% points. Its count includes its share of the bonds, so a formally empty shell has one too.", "In our tests against measurement (in arXiv:1505.05245 and arXiv:2007.11150), r²SCAN put the d states of Zn and Cd 1.6 to 3.2 eV too high.", "Energies are from the Fermi level, and states are counted down to −12 eV, or −17 for Zn 3d. A shell may have gaps between its marks, so its centre is a mean and needn't be a level. Weight in a distant band can pull a mark far out, and the centre too.", "Densities of states are of both spins, and are converged to about 5%, except beside narrow peaks and in dips. Those at the Fermi level are averaged over about 0.1 eV, so beside a steep edge they take in its tail."], "caution": "Some of these results are doubtful; see the notes after them.", "values": {"filled_shells": {"Rh 4d": {"electrons_per_atom": 8.9, "centre_eV": -2.55, "lower_mark_eV": -4.9, "upper_mark_eV": -1.1}, "Ag 4d": {"electrons_per_atom": 9.9, "centre_eV": -5.45, "lower_mark_eV": -7.0, "upper_mark_eV": -4.3}, "Zn 3d": {"electrons_per_atom": 10.0, "centre_eV": -7.79, "lower_mark_eV": -8.3, "upper_mark_eV": -7.1}}, "states_at_the_fermi_level_per_eV_per_atom": 0.27, "mean_states_per_eV_per_atom_in_ranges_from_the_fermi_level": {"−1.5 to 0 eV": 0.33, "−0.3 to 0 eV": 0.28, "0 to 0.3 eV": 0.26, "0 to 1.5 eV": 0.26}, "shares_at_the_fermi_level_percent": {"Rh 4d": 22, "Ag 4d": 3, "Zn 3d": 1, "the rest": 74}, "states_at_the_fermi_level_per_eV_per_atom_of_its_element": {"Rh 4d": 0.47, "Ag 4d": 0.032, "Zn 3d": 0.006}}, "structure": {"cell": {"a": 3.942, "c": 14.929}, "sites": [["Rh", "2a", 0, 0, 0], ["Ag", "4e", 0, 0, 0.2434], ["Zn", "2b", 0, 0, 0.5], ["Zn", "8g", 0, 0.5, 0.1177]], "relaxed_in": "r²SCAN", "starting_structure": "a calculated one from the Alexandria database"}, "ground_state": {"method": "r²SCAN", "program": "our DFT code", "energy_above_hull_meV_per_atom": 25, "magnetic_order": "none"}, "notes_on_the_results": {"notes": ["Within 1.5 eV of the Fermi level the density of states, per eV and atom and averaged over about 0.1 eV, is highest (0.58) at −1.45 eV. Within 1.5 eV of the Fermi level it is lowest (0.20) at the upper end of that range.", "The rest of the states lies in shells that aren't named, such as most elements' outer s, or in no orbital, as between the atoms. At the Fermi level it is so large that the named shells are a poor description. Most metals' empty p shells aren't projected on, so their neighbours' counts and shares take in part of that weight."]}, "run_times": {"this_property": ["Our DFT code, r²SCAN single point with density of states (8 atoms, 9×9×9 k-mesh, 17×17×17 k-mesh for the density of states): 18 s on 16 vCPUs (AMD EPYC)."]}}